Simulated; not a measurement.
{"formula": "Ti2Rh2BiSb", "space_group": "Pm", "property": "elastic stiffness", "method": {"name": "r²SCAN, from the stresses under strains of about 1% with the atoms relaxed, at 0 K", "program": "dft", "known_error": "In our tests of r²SCAN on semiconductors and insulators without moments, the bulk modulus was typically 6% from the measured one (167 crystals), and the shear modulus 4%, mostly too high (57)."}, "notes": ["The constants are the independent ones, in Voigt's notation, with x along a and y in the plane of a and b.", "The first three moduli are a polycrystal's, as Hill's means of Reuss's and Voigt's bounds, and they give the sound speeds and the Debye temperature. The hydrostatic bulk modulus is a single crystal's, in the limit of zero pressure. The minimum conductivity is Cahill's estimate of what vibrations alone would carry in the same solid fully disordered, at high temperature, and isn't the crystal's.", "An elastically stable crystal can still have unstable vibrations.", "The values leave out spin–orbit coupling."], "caution": "The crystal's structure or ground state is in some doubt; see the notes after the results.", "values": {"bulk_modulus_GPa": 145, "shear_modulus_GPa": 53.4, "young_modulus_GPa": 143, "poisson_ratio": 0.34, "elastically_stable": true, "elastic_constants_GPa": {"C11": 218, "C12": 109, "C13": 109, "C22": 218, "C23": 110, "C33": 216, "C44": 53.9, "C55": 52.5, "C66": 52.7, "C15": -0.1, "C25": 1.9, "C35": -0.9, "C46": 1.5}, "density_g_per_cm3": 8.95, "hydrostatic_bulk_modulus_GPa": 145, "bulk_modulus_bounds_GPa": [145, 145], "shear_modulus_bounds_GPa": [53.4, 53.5], "universal_anisotropy_index": 0.01, "bulk_over_shear_modulus": 2.72, "young_moduli_along_x_y_z_GPa": [146, 145, 142], "linear_compressibilities_along_x_y_z_per_TPa": [2.29, 2.27, 2.32], "longitudinal_sound_speed_km_per_s": 4.92, "transverse_sound_speed_km_per_s": 2.44, "mean_sound_speed_km_per_s": 2.74, "debye_temperature_K": 303, "minimum_lattice_thermal_conductivity_W_per_m_K": 0.75}, "structure": {"cell": {"a": 10.682, "b": 4.357, "c": 10.698, "beta": 109.5}, "sites": [["Ti", "1a", 0, 0, 0], ["Ti", "1a", 0.2458, 0, 0.7508], ["Ti", "1a", 0.4971, 0, 0.5032], ["Ti", "1a", 0.7474, 0, 0.2573], ["Ti", "1b", 0.1227, 0.5, 0.383], ["Ti", "1b", 0.3723, 0.5, 0.1274], ["Ti", "1b", 0.6205, 0.5, 0.8758], ["Ti", "1b", 0.8745, 0.5, 0.6264], ["Rh", "1a", 0.0021, 0, 0.7515], ["Rh", "1a", 0.2455, 0, 0.5073], ["Rh", "1a", 0.5026, 0, 0.2581], ["Rh", "1a", 0.747, 0, 0.002], ["Rh", "1b", 0.1241, 0.5, 0.1217], ["Rh", "1b", 0.368, 0.5, 0.8728], ["Rh", "1b", 0.6168, 0.5, 0.623], ["Rh", "1b", 0.8732, 0.5, 0.3848], ["Bi", "1a", 0.2477, 0, 0.2547], ["Bi", "1a", 0.4964, 0, 0.0033], ["Bi", "1a", 0.7483, 0, 0.7514], ["Bi", "1b", 0.8741, 0.5, 0.1305], ["Sb", "1a", 0.9971, 0, 0.5032], ["Sb", "1b", 0.1224, 0.5, 0.8755], ["Sb", "1b", 0.3715, 0.5, 0.6273], ["Sb", "1b", 0.6227, 0.5, 0.3788]], "relaxed_in": "r²SCAN", "starting_structure": "a calculated one from the Open Quantum Materials Database"}, "ground_state": {"method": "r²SCAN", "program": "dft", "energy_above_hull_meV_per_atom": 1, "magnetic_order": "none"}, "notes_on_the_results": {"notes": ["The remaining notes are on the crystal's structure and ground state.", "The ground state's band edges weren't searched for again with spin–orbit coupling, so its gap with that may be too wide.", "Without spin–orbit coupling, a narrow gap in r²SCAN of a compound of Sb, Te, Hg or Tl can be too wide as well as too narrow."]}, "run_times": {"this_property": ["r²SCAN relaxation in a fixed cell for the elastic constants, 8 runs (24 atoms, 120 k-points, 4 steps): 85 s to 5.7 min each on 16 vCPUs, summing to 26 min."]}}